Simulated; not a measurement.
{"formula": "Cs2Ba3I8", "space_group": "C2/m", "property": "Bader charges", "method": {"name": "r²SCAN+rVV10, with Bader's analysis of the density", "program": "our DFT code", "known_error": "In our tests on over 100 crystals, our DFT code's and VASP's mean charges of an element differed by 0.01 e in the median, and by about 0.3 e at most, in perchlorates, where our DFT code's match a calculation with all the electrons."}, "notes": ["A Bader charge is not an oxidation state: in a salt it's usually smaller, and in an alloy it also counts how the atoms share the space.", "Our own script averages the atoms' charges, and gives any maximum of the density on a bond between two like atoms of a non-metal or metalloid to those atoms.", "The values leave out spin–orbit coupling.", "The remaining notes are on the crystal's structure and ground state.", "The gap of a halide in r²SCAN+rVV10 is typically 25 to 35% too narrow, by our tests.", "With spin–orbit coupling a gap in r²SCAN+rVV10 is usually too narrow, so it needn't be nearer the real one than the gap without."], "structure": {"cell": {"a": 18.225, "b": 10.208, "c": 8.712, "beta": 109.38}, "sites": [["Cs", "4i", 0.2694, 0, 0.8358], ["Ba", "2a", 0, 0, 0], ["Ba", "4h", 0, 0.2596, 0.5], ["I", "4i", 0.1065, 0, 0.4114], ["I", "4i", 0.3762, 0, 0.5283], ["I", "8j", 0.1126, 0.2289, 0.9005]], "relaxed_in": "r²SCAN+rVV10", "starting_structure": "a calculated one from the Alexandria database"}, "values": {"mean_charges_e": {"Cs": 0.84, "Ba": 1.51, "I": -0.78}, "mean_basin_volumes_Å3": {"Cs": 41.1, "Ba": 29.9, "I": 60.2}}, "ground_state": {"method": "r²SCAN+rVV10", "program": "our DFT code", "energy_above_hull_meV_per_atom": 106, "magnetic_order": "none"}, "notes_on_the_results": {"notes": ["The basins leave out 15% of the cell, where the density is under 0.001 electrons per bohr³."]}, "run_times": {"this_property": ["Our DFT code, r²SCAN+rVV10 single point with Bader charges (13 atoms, 60 k-points): 33 s on 16 vCPUs (Intel Xeon)."]}}